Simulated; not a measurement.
{"series": "Loss of H from AlHZ2 as a radical, in the gas", "what_changes": "the ligand Z, which stays", "about": "These values are gathered from the members' own records, and the series may have further members that aren't given here. A pair of members is compared in the methods that have both. The methods disagree on it if two put it in opposite orders, each by more than any stated margin, and it's otherwise too close to tell if one is within that margin. Signs are counted likewise. A percentage is null where the mean size is within the margin. Agreement between methods doesn't show that they're right.", "quantities": [{"quantity": "the reaction's enthalpy at 298 K, in kJ/mol", "methods_and_checks": ["Single points, in Gaussian bases, on PBE0-D3(BJ) structures, with shared vibrational and spin–orbit terms. CCSD(T) is in a triple-zeta basis, with MP2's correction to quadruple zeta. A member may never have been made. The check that follows covers only the members that are marked as within it. On 36 measured main-group bond enthalpies (nearly all to H, halogens or alkyls, and none of them to Ga or In), ωB97M-V is off by a mean of 10 kJ/mol (3.1%), and passes the marks that were set beforehand."], "members": [{"member": "AlH3 (Z = H)", "ωB97M-V": 359.7, "PBE0-D3(BJ)": 333.3, "r²SCAN-D4": 337.1, "ωB97M(2)": 356.1, "CCSD(T)": 354.6}, {"member": "AlHMe2 (Z = Me)", "ωB97M-V": 362.8, "PBE0-D3(BJ)": 335.1, "r²SCAN-D4": 339.4, "ωB97M(2)": 358.3, "CCSD(T)": 357.2}, {"member": "AlHEt2 (Z = Et)", "ωB97M-V": 361.1, "PBE0-D3(BJ)": 333.0, "r²SCAN-D4": 337.9, "ωB97M(2)": 356.4, "CCSD(T)": 355.1}, {"member": "AlHF2 (Z = F)", "ωB97M-V": 365.7, "PBE0-D3(BJ)": 339.2, "r²SCAN-D4": 342.0, "ωB97M(2)": 355.3, "CCSD(T)": 360.9}, {"member": "AlHCl2 (Z = Cl)", "ωB97M-V": 357.0, "PBE0-D3(BJ)": 331.1, "r²SCAN-D4": 334.4, "ωB97M(2)": 351.6, "CCSD(T)": 353.7}, {"member": "AlHBr2 (Z = Br)", "ωB97M-V": 348.7, "PBE0-D3(BJ)": 323.6, "r²SCAN-D4": 327.0, "ωB97M(2)": 345.3, "CCSD(T)": 347.2}, {"member": "AlHI2 (Z = I)", "ωB97M-V": 337.9, "PBE0-D3(BJ)": 313.5, "r²SCAN-D4": 316.7, "ωB97M(2)": 336.0, "CCSD(T)": 336.8}, {"member": "AlH(NMe2)2 (Z = NMe2, dimethylamido)", "ωB97M-V": 375.5, "PBE0-D3(BJ)": 345.0, "r²SCAN-D4": 346.1, "ωB97M(2)": 365.5, "CCSD(T)": 365.0}], "agreement": {"margin": 4.0, "all methods": {"on_each_member's_sign": {"agree": 8, "disagree": 0}, "on_each_pair's_order": {"agree": 18, "disagree": 0, "too_close_to_tell": 10}}, "PBE0-D3(BJ) against ωB97M-V": {"on_each_member's_sign": {"agree": 8, "disagree": 0}, "on_each_pair's_order": {"agree": 21, "disagree": 0, "too_close_to_tell": 7}, "mean_difference": -26.8, "mean_absolute_difference_as_percent_of_the_mean_size": 7.5, "mean_absolute_difference_in_changes_between_members_as_percent_of_their_mean_size": 17.2}, "r²SCAN-D4 against ωB97M-V": {"on_each_member's_sign": {"agree": 8, "disagree": 0}, "on_each_pair's_order": {"agree": 22, "disagree": 0, "too_close_to_tell": 6}, "mean_difference": -23.5, "mean_absolute_difference_as_percent_of_the_mean_size": 6.5, "mean_absolute_difference_in_changes_between_members_as_percent_of_their_mean_size": 19.2}, "ωB97M(2) against ωB97M-V": {"on_each_member's_sign": {"agree": 8, "disagree": 0}, "on_each_pair's_order": {"agree": 20, "disagree": 0, "too_close_to_tell": 8}, "mean_difference": -5.49, "mean_absolute_difference_as_percent_of_the_mean_size": 1.5, "mean_absolute_difference_in_changes_between_members_as_percent_of_their_mean_size": 26.7}, "CCSD(T) against ωB97M-V": {"on_each_member's_sign": {"agree": 8, "disagree": 0}, "on_each_pair's_order": {"agree": 21, "disagree": 0, "too_close_to_tell": 7}, "mean_difference": -4.74, "mean_absolute_difference_as_percent_of_the_mean_size": 1.3, "mean_absolute_difference_in_changes_between_members_as_percent_of_their_mean_size": 26.0}}}, {"quantity": "the length of the bond that breaks, in Å", "methods_and_checks": ["Relaxed in PBE0-D3(BJ), in the DFT code. On 33 measured gas-phase bond lengths, PBE0-D3(BJ) is off by a mean of 0.009 Å (0.5%), and passes the marks that were set beforehand."], "members": [{"member": "AlH3 (Z = H)", "PBE0-D3(BJ)": 1.584}, {"member": "AlHMe2 (Z = Me)", "PBE0-D3(BJ)": 1.593}, {"member": "AlHEt2 (Z = Et)", "PBE0-D3(BJ)": 1.596}, {"member": "AlHF2 (Z = F)", "PBE0-D3(BJ)": 1.557}, {"member": "AlHCl2 (Z = Cl)", "PBE0-D3(BJ)": 1.561}, {"member": "AlHBr2 (Z = Br)", "PBE0-D3(BJ)": 1.564}, {"member": "AlHI2 (Z = I)", "PBE0-D3(BJ)": 1.568}, {"member": "AlH(NMe2)2 (Z = NMe2, dimethylamido)", "PBE0-D3(BJ)": 1.58}]}]}